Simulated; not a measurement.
{"material": "amorphous La₂O₃ on 4H-SiC", "family": "amorphous insulators on GaN and silicon carbide", "design": {"channel": "4H-SiC", "host": "La", "guest": null, "share": 0.2, "nitrogen": 0}, "what": "one periodic stack of amorphous La₂O₃ and 4H-SiC(0001), with two interfaces", "formula": "La34C120H24O63Si120", "method": "Quenched from the melt with the learned potential PET-MAD, and partly relaxed in r²SCAN with the channel's inner planes held. The barriers use this stack's line-up, HSE06 edges for the channel, and dielectric-dependent PBE0 edges for the vibrating glass. The channel is two mirrored halves, whose backs are capped with hydrogen and face each other across a gap.", "check_against_measurements": {"summary": "Barriers for holes were compared with 18 photoemission values from three groups, mostly of simple oxides on GaN. A change of insulator within one group's values was 0.63 eV off, against 1.03 eV for predicting no change, but among the metal oxides alone it was hardly better than predicting no change. Barriers for electrons failed the same check (1.6 eV off, no better than no change), and oxynitrides, the interface's own dipole and the other properties are unchecked.", "properties": {"barrier for holes": {"bar": "missed, with an error in a change of 0.63 eV, where 0.5 was allowed and predicting no change gives 1.03", "least_change_taken_as_resolved": "0.65 eV"}}, "failed": {"barrier for electrons": "an error in a change of 1.63 eV, against a bar of 0.50 and 1.60 for predicting no change"}}, "caveats": ["The hybrid's gaps of these glasses can miss those of real films by about 2 eV either way. Silica's is 9.9 eV against a measured 8.9 (Afanas'ev and Stesmans, 2000), and MgO's barriers on GaN are 2.3 eV for holes and 0.1 for electrons, against a measured 1.2 and 2.8 (Supardan and colleagues, 2019)."], "caution": "Some of these results are doubtful; see the notes after them.", "quench_ps": 13.8, "barriers_ev": {"electrons": -0.221, "holes": 2.149}, "r2scan_gap_at_one_k_point_ev": 0.979, "largest_force_left_ev_angstrom": 0.084, "structure_from_learned_potential": {"lattice_angstrom": [[9.228, 5.328, 0.0], [-9.228, 5.328, 0.0], [0.0, 0.0, 46.396]], "sites_fractional": [["Si", 0.9978, 0.4997, 0.5918], ["Si", 0.1638, 0.8329, 0.5925], ["Si", 0.9988, 0.0004, 0.5899], ["Si", 0.1651, 0.3337, 0.5924], ["Si", 0.3316, 0.6648, 0.5911], ["Si", 0.3346, 0.1694, 0.5919], ["Si", 0.4995, 0.4999, 0.5906], ["Si", 0.664, 0.8326, 0.5859], ["Si", 0.5002, 0.004, 0.5926], ["Si", 0.6696, 0.3373, 0.5906], ["Si", 0.8304, 0.6705, 0.5906], ["Si", 0.8309, 0.1647, 0.5915], ["C", 0.1657, 0.6671, 0.5779], ["C", 0.332, 0.0003, 0.5784], ["C", 0.1669, 0.1682, 0.5777], ["C", 0.3317, 0.4991, 0.5773], ["C", 0.4969, 0.8352, 0.5774], ["C", 0.5002, 0.3339, 0.5771], ["C", 0.6638, 0.6657, 0.5758], ["C", 0.8326, 0.0005, 0.5761], ["C", 0.6662, 0.1672, 0.5775], ["C", 0.8345, 0.5045, 0.577], ["C", 0.9997, 0.8344, 0.577], ["C", 0.9982, 0.3324, 0.5779], ["Si", 0.1662, 0.6667, 0.537], ["Si", 0.333, 0.0001, 0.5373], ["Si", 0.1671, 0.1673, 0.5369], ["Si", 0.3324, 0.4993, 0.5368], ["Si", 0.4992, 0.8338, 0.5364], ["Si", 0.4997, 0.3331, 0.5367], ["Si", 0.6661, 0.6662, 0.5357], ["Si", 0.8333, 0.0003, 0.5358], ["Si", 0.6664, 0.1667, 0.5369], ["Si", 0.8338, 0.5009, 0.5367], ["Si", 0.0005, 0.8334, 0.5366], ["Si", 0.9997, 0.3333, 0.5371], ["C", 0.1667, 0.5, 0.5229], ["C", 0.3333, 0.8333, 0.5229], ["C", 0.1667, 1.0, 0.5229], ["C", 0.3333, 0.3333, 0.5229], ["C", 0.5, 0.6667, 0.5229], ["C", 0.5, 0.1667, 0.5229], ["C", 0.6667, 0.5, 0.5229], ["C", 0.8333, 0.8333, 0.5229], ["C", 0.6667, 1.0, 0.5229], ["C", 0.8333, 0.3333, 0.5229], ["C", 0.0, 0.6667, 0.5229], ["C", 0.0, 0.1667, 0.5229], ["Si", 0.1667, 0.5, 0.4821], ["Si", 0.3333, 0.8333, 0.4821], ["Si", 0.1667, 1.0, 0.4821], ["Si", 0.3333, 0.3333, 0.4821], ["Si", 0.5, 0.6667, 0.4821], ["Si", 0.5, 0.1667, 0.4821], ["Si", 0.6667, 0.5, 0.4821], ["Si", 0.8333, 0.8333, 0.4821], ["Si", 0.6667, 1.0, 0.4821], ["Si", 0.8333, 0.3333, 0.4821], ["Si", 0.0, 0.6667, 0.4821], ["Si", 0.0, 0.1667, 0.4821], ["C", 0.1667, 0.6667, 0.4685], ["C", 0.3333, 0.0, 0.4685], ["C", 0.1667, 0.1667, 0.4685], ["C", 0.3333, 0.5, 0.4685], ["C", 0.5, 0.8333, 0.4685], ["C", 0.5, 0.3333, 0.4685], ["C", 0.6667, 0.6667, 0.4685], ["C", 0.8333, 0.0, 0.4685], ["C", 0.6667, 0.1667, 0.4685], ["C", 0.8333, 0.5, 0.4685], ["C", 0.0, 0.8333, 0.4685], ["C", 0.0, 0.3333, 0.4685], ["Si", 0.1667, 0.6667, 0.4278], ["Si", 0.3333, 0.0, 0.4278], ["Si", 0.1667, 0.1667, 0.4278], ["Si", 0.3333, 0.5, 0.4278], ["Si", 0.5, 0.8333, 0.4278], ["Si", 0.5, 0.3333, 0.4278], ["Si", 0.6667, 0.6667, 0.4278], ["Si", 0.8333, 0.0, 0.4278], ["Si", 0.6667, 0.1667, 0.4278], ["Si", 0.8333, 0.5, 0.4278], ["Si", 0.0, 0.8333, 0.4278], ["Si", 0.0, 0.3333, 0.4278], ["C", 1.0, 0.5, 0.4144], ["C", 0.1667, 0.8333, 0.4144], ["C", 0.0, 0.0, 0.4144], ["C", 0.1667, 0.3333, 0.4144], ["C", 0.3333, 0.6667, 0.4144], ["C", 0.3333, 0.1667, 0.4144], ["C", 0.5, 0.5, 0.4144], ["C", 0.6667, 0.8333, 0.4144], ["C", 0.5, 1.0, 0.4144], ["C", 0.6667, 0.3333, 0.4144], ["C", 0.8333, 0.6667, 0.4144], ["C", 0.8333, 0.1667, 0.4144], ["Si", 1.0, 0.5, 0.3736], ["Si", 0.1667, 0.8333, 0.3736], ["Si", 0.0, 0.0, 0.3736], ["Si", 0.1667, 0.3333, 0.3736], ["Si", 0.3333, 0.6667, 0.3736], ["Si", 0.3333, 0.1667, 0.3736], ["Si", 0.5, 0.5, 0.3736], ["Si", 0.6667, 0.8333, 0.3736], ["Si", 0.5, 1.0, 0.3736], ["Si", 0.6667, 0.3333, 0.3736], ["Si", 0.8333, 0.6667, 0.3736], ["Si", 0.8333, 0.1667, 0.3736], ["C", 0.1667, 0.6667, 0.36], ["C", 0.3333, 0.0, 0.36], ["C", 0.1667, 0.1667, 0.36], ["C", 0.3333, 0.5, 0.36], ["C", 0.5, 0.8333, 0.36], ["C", 0.5, 0.3333, 0.36], ["C", 0.6667, 0.6667, 0.36], ["C", 0.8333, 0.0, 0.36], ["C", 0.6667, 0.1667, 0.36], ["C", 0.8333, 0.5, 0.36], ["C", 0.0, 0.8333, 0.36], ["C", 0.0, 0.3333, 0.36], ["H", 0.1667, 0.6667, 0.3369], ["H", 0.3333, 0.0, 0.3369], ["H", 0.1667, 0.1667, 0.3369], ["H", 0.3333, 0.5, 0.3369], ["H", 0.5, 0.8333, 0.3369], ["H", 0.5, 0.3333, 0.3369], ["H", 0.6667, 0.6667, 0.3369], ["H", 0.8333, 0.0, 0.3369], ["H", 0.6667, 0.1667, 0.3369], ["H", 0.8333, 0.5, 0.3369], ["H", 0.0, 0.8333, 0.3369], ["H", 0.0, 0.3333, 0.3369], ["Si", 0.9983, 0.5038, 0.9998], ["Si", 0.1642, 0.8356, 0.9982], ["Si", 0.9959, 0.9993, 0.0005], ["Si", 0.1706, 0.3296, 0.9986], ["Si", 0.3302, 0.6599, 0.9986], ["Si", 0.3389, 0.1669, 0.9997], ["Si", 0.5003, 0.4942, 0.0011], ["Si", 0.6585, 0.8249, 0.9992], ["Si", 0.4994, 0.9987, 0.9985], ["Si", 0.6718, 0.34, 1.0], ["Si", 0.8304, 0.6702, 0.0013], ["Si", 0.8343, 0.1696, 0.9976], ["C", 0.1673, 0.6687, 0.0122], ["C", 0.3332, 0.9981, 0.0127], ["C", 0.1681, 0.1644, 0.013], ["C", 0.3328, 0.4968, 0.0131], ["C", 0.4955, 0.83, 0.0124], ["C", 0.5021, 0.3309, 0.0143], ["C", 0.6624, 0.6646, 0.0144], ["C", 0.8272, 0.9983, 0.0123], ["C", 0.6674, 0.1677, 0.012], ["C", 0.8348, 0.5041, 0.0143], ["C", 0.0001, 0.8351, 0.0136], ["C", 0.0024, 0.3346, 0.0117], ["Si", 0.167, 0.6674, 0.0537], ["Si", 0.3332, 0.9994, 0.0538], ["Si", 0.1672, 0.1665, 0.054], ["Si", 0.3329, 0.4995, 0.054], ["Si", 0.499, 0.8327, 0.0537], ["Si", 0.5004, 0.3326, 0.0546], ["Si", 0.6658, 0.6665, 0.0547], ["Si", 0.8317, 0.9997, 0.0537], ["Si", 0.6668, 0.1666, 0.0535], ["Si", 0.8336, 0.5006, 0.0546], ["Si", 0.0006, 0.8338, 0.0543], ["Si", 0.0004, 0.3333, 0.0535], ["C", 0.1667, 0.5, 0.0677], ["C", 0.3333, 0.8333, 0.0677], ["C", 0.1667, 1.0, 0.0677], ["C", 0.3333, 0.3333, 0.0677], ["C", 0.5, 0.6667, 0.0677], ["C", 0.5, 0.1667, 0.0677], ["C", 0.6667, 0.5, 0.0677], ["C", 0.8333, 0.8333, 0.0677], ["C", 0.6667, 1.0, 0.0677], ["C", 0.8333, 0.3333, 0.0677], ["C", 0.0, 0.6667, 0.0677], ["C", 0.0, 0.1667, 0.0677], ["Si", 0.1667, 0.5, 0.1085], ["Si", 0.3333, 0.8333, 0.1085], ["Si", 0.1667, 1.0, 0.1085], ["Si", 0.3333, 0.3333, 0.1085], ["Si", 0.5, 0.6667, 0.1085], ["Si", 0.5, 0.1667, 0.1085], ["Si", 0.6667, 0.5, 0.1085], ["Si", 0.8333, 0.8333, 0.1085], ["Si", 0.6667, 1.0, 0.1085], ["Si", 0.8333, 0.3333, 0.1085], ["Si", 0.0, 0.6667, 0.1085], ["Si", 0.0, 0.1667, 0.1085], ["C", 0.1667, 0.6667, 0.1221], ["C", 0.3333, 0.0, 0.1221], ["C", 0.1667, 0.1667, 0.1221], ["C", 0.3333, 0.5, 0.1221], ["C", 0.5, 0.8333, 0.1221], ["C", 0.5, 0.3333, 0.1221], ["C", 0.6667, 0.6667, 0.1221], ["C", 0.8333, 0.0, 0.1221], ["C", 0.6667, 0.1667, 0.1221], ["C", 0.8333, 0.5, 0.1221], ["C", 0.0, 0.8333, 0.1221], ["C", 0.0, 0.3333, 0.1221], ["Si", 0.1667, 0.6667, 0.1628], ["Si", 0.3333, 0.0, 0.1628], ["Si", 0.1667, 0.1667, 0.1628], ["Si", 0.3333, 0.5, 0.1628], ["Si", 0.5, 0.8333, 0.1628], ["Si", 0.5, 0.3333, 0.1628], ["Si", 0.6667, 0.6667, 0.1628], ["Si", 0.8333, 0.0, 0.1628], ["Si", 0.6667, 0.1667, 0.1628], ["Si", 0.8333, 0.5, 0.1628], ["Si", 0.0, 0.8333, 0.1628], ["Si", 0.0, 0.3333, 0.1628], ["C", 1.0, 0.5, 0.1763], ["C", 0.1667, 0.8333, 0.1763], ["C", 0.0, 0.0, 0.1763], ["C", 0.1667, 0.3333, 0.1763], ["C", 0.3333, 0.6667, 0.1763], ["C", 0.3333, 0.1667, 0.1763], ["C", 0.5, 0.5, 0.1763], ["C", 0.6667, 0.8333, 0.1763], ["C", 0.5, 1.0, 0.1763], ["C", 0.6667, 0.3333, 0.1763], ["C", 0.8333, 0.6667, 0.1763], ["C", 0.8333, 0.1667, 0.1763], ["Si", 1.0, 0.5, 0.2171], ["Si", 0.1667, 0.8333, 0.2171], ["Si", 0.0, 0.0, 0.2171], ["Si", 0.1667, 0.3333, 0.2171], ["Si", 0.3333, 0.6667, 0.2171], ["Si", 0.3333, 0.1667, 0.2171], ["Si", 0.5, 0.5, 0.2171], ["Si", 0.6667, 0.8333, 0.2171], ["Si", 0.5, 1.0, 0.2171], ["Si", 0.6667, 0.3333, 0.2171], ["Si", 0.8333, 0.6667, 0.2171], ["Si", 0.8333, 0.1667, 0.2171], ["C", 0.1667, 0.6667, 0.2307], ["C", 0.3333, 0.0, 0.2307], ["C", 0.1667, 0.1667, 0.2307], ["C", 0.3333, 0.5, 0.2307], ["C", 0.5, 0.8333, 0.2307], ["C", 0.5, 0.3333, 0.2307], ["C", 0.6667, 0.6667, 0.2307], ["C", 0.8333, 0.0, 0.2307], ["C", 0.6667, 0.1667, 0.2307], ["C", 0.8333, 0.5, 0.2307], ["C", 0.0, 0.8333, 0.2307], ["C", 0.0, 0.3333, 0.2307], ["H", 0.1667, 0.6667, 0.2537], ["H", 0.3333, 0.0, 0.2537], ["H", 0.1667, 0.1667, 0.2537], ["H", 0.3333, 0.5, 0.2537], ["H", 0.5, 0.8333, 0.2537], ["H", 0.5, 0.3333, 0.2537], ["H", 0.6667, 0.6667, 0.2537], ["H", 0.8333, 0.0, 0.2537], ["H", 0.6667, 0.1667, 0.2537], ["H", 0.8333, 0.5, 0.2537], ["H", 0.0, 0.8333, 0.2537], ["H", 0.0, 0.3333, 0.2537], ["La", 0.6193, 0.956, 0.7199], ["O", 0.7532, 0.9588, 0.8472], ["O", 0.1241, 0.0468, 0.8506], ["La", 0.7511, 0.9426, 0.7942], ["O", 0.3531, 0.2834, 0.825], ["O", 0.6395, 0.8048, 0.9635], ["La", 0.2871, 0.3281, 0.7279], ["O", 0.472, 0.3148, 0.7577], ["La", 0.4325, 0.4909, 0.7983], ["La", 0.3159, 0.8121, 0.9309], ["O", 0.5069, 0.5076, 0.6253], ["O", 0.1598, 0.8432, 0.9622], ["O", 0.5275, 0.7832, 0.679], ["O", 0.5848, 0.1667, 0.714], ["La", 0.8894, 0.6083, 0.9309], ["O", 0.8219, 0.6828, 0.9668], ["La", 0.1051, 0.5968, 0.8597], ["O", 0.1609, 0.2997, 0.6858], ["La", 0.1277, 0.6074, 0.7329], ["La", 0.7819, 0.1792, 0.8699], ["La", 0.4844, 0.5868, 0.9302], ["O", 0.1132, 0.6414, 0.7874], ["O", 0.9924, 0.2028, 0.8983], ["O", 0.094, 0.6283, 0.9079], ["La", 0.3697, 0.5092, 0.66], ["O", 0.9274, 0.6522, 0.7344], ["O", 0.3334, 0.0205, 0.7919], ["O", 0.3205, 0.0072, 0.908], ["La", 0.8889, 0.6264, 0.7962], ["La", 0.5527, 0.2016, 0.9322], ["O", 0.3393, 0.6668, 0.6261], ["O", 0.4996, 0.0035, 0.6277], ["O", 0.4772, 0.3868, 0.6927], ["La", 0.9398, 0.6407, 0.66], ["O", 0.6408, 0.6558, 0.8833], ["O", 0.1555, 0.8273, 0.6278], ["O", 0.9341, 0.8587, 0.6802], ["O", 0.9309, 0.8577, 0.7894], ["La", 0.516, 0.7716, 0.8629], ["O", 0.827, 0.1452, 0.6263], ["O", 0.3086, 0.0209, 0.6844], ["O", 0.6867, 0.36, 0.9649], ["O", 0.8046, 0.4118, 0.6833], ["La", 0.6423, 0.4434, 0.8637], ["O", 0.9445, 0.8762, 0.9109], ["La", 0.1491, 0.0798, 0.7979], ["La", 0.3602, 0.0492, 0.7353], ["O", 0.2426, 0.4727, 0.7588], ["O", 0.3368, 0.8207, 0.737], ["La", 0.5824, 0.2337, 0.7954], ["O", 0.6481, 0.4856, 0.812], ["O", 0.9167, 0.6525, 0.8489], ["La", 0.3588, 0.8158, 0.7938], ["O", 0.986, 0.0022, 0.9654], ["La", 0.0305, 0.3815, 0.7949], ["La", 0.7001, 0.4144, 0.7269], ["La", 0.932, 0.8713, 0.7308], ["O", 0.1665, 0.3358, 0.6276], ["O", 0.2976, 0.538, 0.8955], ["O", 0.6786, 0.3434, 0.625], ["O", 0.5009, 0.4783, 0.9662], ["O", 0.5931, 0.9524, 0.9001], ["O", 0.3247, 0.6432, 0.9627], ["O", 0.1579, 0.0804, 0.7409], ["O", 0.588, 0.197, 0.8456], ["O", 0.3227, 0.8191, 0.8471], ["La", 0.3455, 0.0531, 0.8594], ["O", 0.7225, 0.8519, 0.7455], ["O", 0.5911, 0.0182, 0.7752], ["O", 0.9926, 0.4957, 0.6267], ["O", 0.9816, 0.1531, 0.7883], ["O", 0.3536, 0.1683, 0.9643], ["O", 0.9934, 0.5142, 0.9644], ["La", 0.3351, 0.8279, 0.6613], ["O", 0.8194, 0.6848, 0.625], ["O", 0.8104, 0.0684, 0.6863], ["O", 0.1804, 0.3213, 0.9629], ["La", 0.9556, 0.3102, 0.6629], ["O", 0.9872, 0.999, 0.6248], ["La", 0.8994, 0.8551, 0.8642], ["La", 0.1497, 0.0831, 0.6615], ["La", 0.5426, 0.2364, 0.6628], ["O", 0.4975, 0.9969, 0.9628], ["O", 0.2394, 0.4796, 0.8291], ["La", 0.7955, 0.9784, 0.9334], ["O", 0.4154, 0.3, 0.8894], ["O", 0.5233, 0.7364, 0.8111], ["O", 0.7528, 0.3665, 0.8994], ["O", 0.1429, 0.6127, 0.6837], ["O", 0.3382, 0.1743, 0.6272], ["O", 0.8113, 0.3875, 0.7711], ["La", 0.066, 0.3963, 0.9334], ["La", 0.1635, 0.0707, 0.9327], ["O", 0.8431, 0.1781, 0.9616], ["La", 0.7566, 0.8944, 0.6523], ["La", 0.2258, 0.3174, 0.8659], ["O", 0.9294, 0.3675, 0.84]]}, "structure_after_r2scan": {"lattice_angstrom": [[9.228, 5.328, 0.0], [-9.228, 5.328, 0.0], [0.0, 0.0, 46.396]], "sites_fractional": [["Si", 0.9989, 0.499, 0.5917], ["Si", 0.1648, 0.8326, 0.5925], ["Si", 0.0015, 0.0003, 0.5901], ["Si", 0.1657, 0.3334, 0.5924], ["Si", 0.3317, 0.6635, 0.5912], ["Si", 0.3359, 0.1695, 0.592], ["Si", 0.4995, 0.4994, 0.5906], ["Si", 0.664, 0.8323, 0.581], ["Si", 0.5013, 0.0057, 0.5927], ["Si", 0.6709, 0.3385, 0.5909], ["Si", 0.8325, 0.6715, 0.5906], ["Si", 0.8301, 0.1646, 0.5917], ["C", 0.1667, 0.6668, 0.5781], ["C", 0.3328, 0.0002, 0.5786], ["C", 0.1679, 0.1683, 0.5779], ["C", 0.3323, 0.4989, 0.5774], ["C", 0.4976, 0.8354, 0.5777], ["C", 0.5013, 0.3343, 0.5773], ["C", 0.6646, 0.6656, 0.5758], ["C", 0.8332, 0.9999, 0.5766], ["C", 0.6669, 0.168, 0.5777], ["C", 0.8355, 0.5051, 0.5773], ["C", 0.0011, 0.8346, 0.5771], ["C", 0.9982, 0.3314, 0.5781], ["Si", 0.1661, 0.6662, 0.5371], ["Si", 0.3331, 0.0004, 0.5374], ["Si", 0.1677, 0.1672, 0.537], ["Si", 0.332, 0.4987, 0.5368], ["Si", 0.4985, 0.8338, 0.5357], ["Si", 0.4995, 0.3328, 0.5368], ["Si", 0.6663, 0.6654, 0.5351], ["Si", 0.8341, 0.0008, 0.5353], ["Si", 0.6665, 0.1674, 0.537], ["Si", 0.8344, 0.5011, 0.5368], ["Si", 0.0013, 0.8334, 0.5366], ["Si", 0.9995, 0.3332, 0.5371], ["C", 0.1667, 0.5, 0.5229], ["C", 0.3333, 0.8333, 0.5229], ["C", 0.1667, 1.0, 0.5229], ["C", 0.3333, 0.3333, 0.5229], ["C", 0.5, 0.6667, 0.5229], ["C", 0.5, 0.1667, 0.5229], ["C", 0.6667, 0.5, 0.5229], ["C", 0.8333, 0.8333, 0.5229], ["C", 0.6667, 1.0, 0.5229], ["C", 0.8333, 0.3333, 0.5229], ["C", 0.0, 0.6667, 0.5229], ["C", 0.0, 0.1667, 0.5229], ["Si", 0.1667, 0.5, 0.4821], ["Si", 0.3333, 0.8333, 0.4821], ["Si", 0.1667, 1.0, 0.4821], ["Si", 0.3333, 0.3333, 0.4821], ["Si", 0.5, 0.6667, 0.4821], ["Si", 0.5, 0.1667, 0.4821], ["Si", 0.6667, 0.5, 0.4821], ["Si", 0.8333, 0.8333, 0.4821], ["Si", 0.6667, 1.0, 0.4821], ["Si", 0.8333, 0.3333, 0.4821], ["Si", 0.0, 0.6667, 0.4821], ["Si", 0.0, 0.1667, 0.4821], ["C", 0.1667, 0.6667, 0.4685], ["C", 0.3333, 0.0, 0.4685], ["C", 0.1667, 0.1667, 0.4685], ["C", 0.3333, 0.5, 0.4685], ["C", 0.5, 0.8333, 0.4685], ["C", 0.5, 0.3333, 0.4685], ["C", 0.6667, 0.6667, 0.4685], ["C", 0.8333, 0.0, 0.4685], ["C", 0.6667, 0.1667, 0.4685], ["C", 0.8333, 0.5, 0.4685], ["C", 0.0, 0.8333, 0.4685], ["C", 0.0, 0.3333, 0.4685], ["Si", 0.1667, 0.6667, 0.4278], ["Si", 0.3333, 0.0, 0.4278], ["Si", 0.1667, 0.1667, 0.4278], ["Si", 0.3333, 0.5, 0.4278], ["Si", 0.5, 0.8333, 0.4278], ["Si", 0.5, 0.3333, 0.4278], ["Si", 0.6667, 0.6667, 0.4278], ["Si", 0.8333, 0.0, 0.4278], ["Si", 0.6667, 0.1667, 0.4278], ["Si", 0.8333, 0.5, 0.4278], ["Si", 0.0, 0.8333, 0.4278], ["Si", 0.0, 0.3333, 0.4278], ["C", 1.0, 0.5, 0.4144], ["C", 0.1667, 0.8333, 0.4144], ["C", 0.0, 0.0, 0.4144], ["C", 0.1667, 0.3333, 0.4144], ["C", 0.3333, 0.6667, 0.4144], ["C", 0.3333, 0.1667, 0.4144], ["C", 0.5, 0.5, 0.4144], ["C", 0.6667, 0.8333, 0.4144], ["C", 0.5, 1.0, 0.4144], ["C", 0.6667, 0.3333, 0.4144], ["C", 0.8333, 0.6667, 0.4144], ["C", 0.8333, 0.1667, 0.4144], ["Si", 1.0, 0.5, 0.3736], ["Si", 0.1667, 0.8333, 0.3736], ["Si", 0.0, 0.0, 0.3736], ["Si", 0.1667, 0.3333, 0.3736], ["Si", 0.3333, 0.6667, 0.3736], ["Si", 0.3333, 0.1667, 0.3736], ["Si", 0.5, 0.5, 0.3736], ["Si", 0.6667, 0.8333, 0.3736], ["Si", 0.5, 1.0, 0.3736], ["Si", 0.6667, 0.3333, 0.3736], ["Si", 0.8333, 0.6667, 0.3736], ["Si", 0.8333, 0.1667, 0.3736], ["C", 0.1667, 0.6667, 0.36], ["C", 0.3333, 0.0, 0.36], ["C", 0.1667, 0.1667, 0.36], ["C", 0.3333, 0.5, 0.36], ["C", 0.5, 0.8333, 0.36], ["C", 0.5, 0.3333, 0.36], ["C", 0.6667, 0.6667, 0.36], ["C", 0.8333, 0.0, 0.36], ["C", 0.6667, 0.1667, 0.36], ["C", 0.8333, 0.5, 0.36], ["C", 0.0, 0.8333, 0.36], ["C", 0.0, 0.3333, 0.36], ["H", 0.1667, 0.6667, 0.3369], ["H", 0.3333, 0.0, 0.3369], ["H", 0.1667, 0.1667, 0.3369], ["H", 0.3333, 0.5, 0.3369], ["H", 0.5, 0.8333, 0.3369], ["H", 0.5, 0.3333, 0.3369], ["H", 0.6667, 0.6667, 0.3369], ["H", 0.8333, 0.0, 0.3369], ["H", 0.6667, 0.1667, 0.3369], ["H", 0.8333, 0.5, 0.3369], ["H", 0.0, 0.8333, 0.3369], ["H", 0.0, 0.3333, 0.3369], ["Si", 0.9982, 0.5025, 0.0001], ["Si", 0.1646, 0.834, 0.9986], ["Si", 0.9985, 0.9991, 0.0007], ["Si", 0.1703, 0.3297, 0.9992], ["Si", 0.3307, 0.6598, 0.9992], ["Si", 0.3384, 0.1664, 1.0], ["Si", 0.4999, 0.4943, 0.0014], ["Si", 0.6591, 0.8252, 0.9998], ["Si", 0.5, 0.9991, 0.9993], ["Si", 0.6709, 0.339, 0.0007], ["Si", 0.83, 0.669, 0.0014], ["Si", 0.8342, 0.1689, 0.998], ["C", 0.1672, 0.6674, 0.0125], ["C", 0.3331, 0.9978, 0.013], ["C", 0.1685, 0.1646, 0.0133], ["C", 0.333, 0.4968, 0.0135], ["C", 0.4962, 0.8303, 0.0128], ["C", 0.5015, 0.3309, 0.0145], ["C", 0.6628, 0.6643, 0.0146], ["C", 0.8289, 0.998, 0.0122], ["C", 0.6678, 0.1675, 0.0125], ["C", 0.8349, 0.5035, 0.0144], ["C", 0.0001, 0.8339, 0.0137], ["C", 0.002, 0.3339, 0.012], ["Si", 0.167, 0.6672, 0.0537], ["Si", 0.333, 0.9993, 0.0538], ["Si", 0.1673, 0.1664, 0.0541], ["Si", 0.333, 0.4994, 0.0542], ["Si", 0.499, 0.8326, 0.0538], ["Si", 0.5001, 0.3326, 0.0546], ["Si", 0.6657, 0.6663, 0.0547], ["Si", 0.8319, 0.9996, 0.0536], ["Si", 0.6669, 0.1666, 0.0537], ["Si", 0.8337, 0.5007, 0.0546], ["Si", 0.0005, 0.8335, 0.0542], ["Si", 0.0003, 0.3333, 0.0535], ["C", 0.1667, 0.5, 0.0677], ["C", 0.3333, 0.8333, 0.0677], ["C", 0.1667, 1.0, 0.0677], ["C", 0.3333, 0.3333, 0.0677], ["C", 0.5, 0.6667, 0.0677], ["C", 0.5, 0.1667, 0.0677], ["C", 0.6667, 0.5, 0.0677], ["C", 0.8333, 0.8333, 0.0677], ["C", 0.6667, 1.0, 0.0677], ["C", 0.8333, 0.3333, 0.0677], ["C", 0.0, 0.6667, 0.0677], ["C", 0.0, 0.1667, 0.0677], ["Si", 0.1667, 0.5, 0.1085], ["Si", 0.3333, 0.8333, 0.1085], ["Si", 0.1667, 1.0, 0.1085], ["Si", 0.3333, 0.3333, 0.1085], ["Si", 0.5, 0.6667, 0.1085], ["Si", 0.5, 0.1667, 0.1085], ["Si", 0.6667, 0.5, 0.1085], ["Si", 0.8333, 0.8333, 0.1085], ["Si", 0.6667, 1.0, 0.1085], ["Si", 0.8333, 0.3333, 0.1085], ["Si", 0.0, 0.6667, 0.1085], ["Si", 0.0, 0.1667, 0.1085], ["C", 0.1667, 0.6667, 0.1221], ["C", 0.3333, 0.0, 0.1221], ["C", 0.1667, 0.1667, 0.1221], ["C", 0.3333, 0.5, 0.1221], ["C", 0.5, 0.8333, 0.1221], ["C", 0.5, 0.3333, 0.1221], ["C", 0.6667, 0.6667, 0.1221], ["C", 0.8333, 0.0, 0.1221], ["C", 0.6667, 0.1667, 0.1221], ["C", 0.8333, 0.5, 0.1221], ["C", 0.0, 0.8333, 0.1221], ["C", 0.0, 0.3333, 0.1221], ["Si", 0.1667, 0.6667, 0.1628], ["Si", 0.3333, 0.0, 0.1628], ["Si", 0.1667, 0.1667, 0.1628], ["Si", 0.3333, 0.5, 0.1628], ["Si", 0.5, 0.8333, 0.1628], ["Si", 0.5, 0.3333, 0.1628], ["Si", 0.6667, 0.6667, 0.1628], ["Si", 0.8333, 0.0, 0.1628], ["Si", 0.6667, 0.1667, 0.1628], ["Si", 0.8333, 0.5, 0.1628], ["Si", 0.0, 0.8333, 0.1628], ["Si", 0.0, 0.3333, 0.1628], ["C", 1.0, 0.5, 0.1763], ["C", 0.1667, 0.8333, 0.1763], ["C", 0.0, 0.0, 0.1763], ["C", 0.1667, 0.3333, 0.1763], ["C", 0.3333, 0.6667, 0.1763], ["C", 0.3333, 0.1667, 0.1763], ["C", 0.5, 0.5, 0.1763], ["C", 0.6667, 0.8333, 0.1763], ["C", 0.5, 1.0, 0.1763], ["C", 0.6667, 0.3333, 0.1763], ["C", 0.8333, 0.6667, 0.1763], ["C", 0.8333, 0.1667, 0.1763], ["Si", 1.0, 0.5, 0.2171], ["Si", 0.1667, 0.8333, 0.2171], ["Si", 0.0, 0.0, 0.2171], ["Si", 0.1667, 0.3333, 0.2171], ["Si", 0.3333, 0.6667, 0.2171], ["Si", 0.3333, 0.1667, 0.2171], ["Si", 0.5, 0.5, 0.2171], ["Si", 0.6667, 0.8333, 0.2171], ["Si", 0.5, 1.0, 0.2171], ["Si", 0.6667, 0.3333, 0.2171], ["Si", 0.8333, 0.6667, 0.2171], ["Si", 0.8333, 0.1667, 0.2171], ["C", 0.1667, 0.6667, 0.2307], ["C", 0.3333, 0.0, 0.2307], ["C", 0.1667, 0.1667, 0.2307], ["C", 0.3333, 0.5, 0.2307], ["C", 0.5, 0.8333, 0.2307], ["C", 0.5, 0.3333, 0.2307], ["C", 0.6667, 0.6667, 0.2307], ["C", 0.8333, 0.0, 0.2307], ["C", 0.6667, 0.1667, 0.2307], ["C", 0.8333, 0.5, 0.2307], ["C", 0.0, 0.8333, 0.2307], ["C", 0.0, 0.3333, 0.2307], ["H", 0.1667, 0.6667, 0.2537], ["H", 0.3333, 0.0, 0.2537], ["H", 0.1667, 0.1667, 0.2537], ["H", 0.3333, 0.5, 0.2537], ["H", 0.5, 0.8333, 0.2537], ["H", 0.5, 0.3333, 0.2537], ["H", 0.6667, 0.6667, 0.2537], ["H", 0.8333, 0.0, 0.2537], ["H", 0.6667, 0.1667, 0.2537], ["H", 0.8333, 0.5, 0.2537], ["H", 0.0, 0.8333, 0.2537], ["H", 0.0, 0.3333, 0.2537], ["La", 0.626, 0.9481, 0.72], ["O", 0.7672, 0.9593, 0.8478], ["O", 0.1381, 0.045, 0.851], ["La", 0.7671, 0.9467, 0.7943], ["O", 0.3652, 0.2859, 0.8245], ["O", 0.64, 0.8061, 0.9641], ["La", 0.2981, 0.326, 0.7277], ["O", 0.4848, 0.314, 0.7573], ["La", 0.4508, 0.4953, 0.7978], ["La", 0.3242, 0.816, 0.9322], ["O", 0.5122, 0.5123, 0.6253], ["O", 0.1607, 0.8373, 0.9627], ["O", 0.5324, 0.7809, 0.6786], ["O", 0.5934, 0.1605, 0.7139], ["La", 0.903, 0.6203, 0.9312], ["O", 0.8195, 0.6797, 0.9668], ["La", 0.1247, 0.6047, 0.8605], ["O", 0.168, 0.2999, 0.6864], ["La", 0.1349, 0.6027, 0.7327], ["La", 0.7974, 0.1767, 0.8714], ["La", 0.4937, 0.593, 0.931], ["O", 0.1246, 0.6411, 0.7892], ["O", 0.0037, 0.1921, 0.9014], ["O", 0.1059, 0.6339, 0.9082], ["La", 0.3726, 0.5067, 0.6597], ["O", 0.9347, 0.6515, 0.7362], ["O", 0.3467, 0.0184, 0.7922], ["O", 0.3302, 0.0106, 0.9081], ["La", 0.9003, 0.6286, 0.7953], ["La", 0.5614, 0.2032, 0.9331], ["O", 0.3436, 0.6673, 0.6261], ["O", 0.5018, 0.0047, 0.628], ["O", 0.4873, 0.3858, 0.6927], ["La", 0.9393, 0.6334, 0.6586], ["O", 0.6557, 0.6548, 0.8842], ["O", 0.1562, 0.8266, 0.6281], ["O", 0.9371, 0.8501, 0.6797], ["O", 0.9425, 0.8611, 0.7903], ["La", 0.5304, 0.7706, 0.8627], ["O", 0.8239, 0.1402, 0.6265], ["O", 0.3127, 0.0194, 0.6846], ["O", 0.6846, 0.3577, 0.9658], ["O", 0.8163, 0.4071, 0.6838], ["La", 0.6545, 0.4429, 0.8641], ["O", 0.9567, 0.8692, 0.9111], ["La", 0.1637, 0.0793, 0.798], ["La", 0.3686, 0.0456, 0.7352], ["O", 0.2519, 0.4688, 0.7592], ["O", 0.3426, 0.8158, 0.7375], ["La", 0.5937, 0.2316, 0.7953], ["O", 0.6626, 0.4854, 0.8119], ["O", 0.9285, 0.6473, 0.8485], ["La", 0.3725, 0.8131, 0.7941], ["O", 0.995, 0.0035, 0.9655], ["La", 0.051, 0.3873, 0.7964], ["La", 0.7115, 0.4085, 0.7271], ["La", 0.9405, 0.8711, 0.7299], ["O", 0.1679, 0.3362, 0.6278], ["O", 0.3038, 0.5367, 0.8955], ["O", 0.6838, 0.3479, 0.6254], ["O", 0.4991, 0.4788, 0.9664], ["O", 0.6046, 0.9463, 0.9008], ["O", 0.3259, 0.6432, 0.9633], ["O", 0.167, 0.0786, 0.7415], ["O", 0.6109, 0.2019, 0.8452], ["O", 0.3416, 0.8259, 0.8472], ["La", 0.3621, 0.0602, 0.86], ["O", 0.7322, 0.8486, 0.7459], ["O", 0.6045, 0.0175, 0.7751], ["O", 0.9955, 0.4938, 0.6267], ["O", 0.9996, 0.1588, 0.7918], ["O", 0.3533, 0.1675, 0.9645], ["O", 0.9932, 0.5106, 0.9647], ["La", 0.3376, 0.8261, 0.6607], ["O", 0.8195, 0.688, 0.625], ["O", 0.823, 0.0563, 0.6868], ["O", 0.179, 0.3221, 0.9636], ["La", 0.9632, 0.306, 0.6621], ["O", 0.9894, 0.0007, 0.6249], ["La", 0.9122, 0.8539, 0.8644], ["La", 0.1532, 0.0793, 0.6613], ["La", 0.5474, 0.2335, 0.6624], ["O", 0.5005, 0.999, 0.9637], ["O", 0.2748, 0.4996, 0.8285], ["La", 0.8048, 0.9777, 0.9347], ["O", 0.4215, 0.3, 0.8887], ["O", 0.5465, 0.7416, 0.8107], ["O", 0.7627, 0.3638, 0.8996], ["O", 0.1502, 0.61, 0.6839], ["O", 0.3413, 0.1754, 0.6275], ["O", 0.8274, 0.3847, 0.7722], ["La", 0.0729, 0.3993, 0.9335], ["La", 0.1711, 0.0778, 0.9317], ["O", 0.8409, 0.175, 0.9621], ["La", 0.7612, 0.8901, 0.652], ["La", 0.2297, 0.3211, 0.8645], ["O", 0.9861, 0.3567, 0.8459]]}, "definitions": "The barrier for holes is the channel's valence edge less the insulator's, and that for electrons is the insulator's conduction edge less the channel's. By our own rule, the glass's valence edge passes over one filled level for every 20 anions, which in oxides usually puts it 0.2 to 0.7 eV under the highest, and with nitrogen can put it further. Its conduction edge passes over up to as many empty levels that are spread over fewer than ten atoms.", "notes_on_the_results": {"known_limit": "Against 12 measured cases on GaN and SiC, ten of this method's conduction edges were within about 0.8 eV, as often high as low. MgO's was about 3 eV too low, and that of an oxide of Al and Ti 1.5 eV too high. So a change in the barrier for electrons between insulators was no better than predicting none. "}, "run_times": ["r²SCAN and HSE06 on the channel's crystal (8 atoms): 8 s on 16 vCPUs (Intel Xeon).", "melt, quench and vibrations of the glass with PET-MAD, 6 runs (90 atoms): 837 to 2,904 s each on 4 vCPUs (AMD EPYC, Intel Xeon).", "r²SCAN relaxation of the glass in the DFT code, 6 runs (90 atoms): 275 to 450 s each on 16 vCPUs (AMD EPYC, Intel Xeon).", "levels of the glass in the DFT code, once with HSE06 and twice with dielectric-dependent PBE0, 6 runs (90 atoms): 260 to 976 s each on 16 vCPUs (AMD EPYC, Intel Xeon).", "melt and quench of the insulator on the channel with PET-MAD, 10 runs (265 atoms): 684 to 1,823 s each on 16 vCPUs (AMD EPYC, Intel Xeon).", "r²SCAN relaxation of the stack in the DFT code, 10 runs (361 atoms): 187 to 464 s each on 16 vCPUs (AMD EPYC, Intel Xeon)."]}